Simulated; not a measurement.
{"material": "amorphous Al₅₁Si₃₉K₁₀ oxide", "family": "silicate glasses and oxynitrides", "design": {"base": "Al", "second": "K", "second_percent": 10, "third": "Si", "third_percent": 39, "fourth": null, "fourth_percent": 0, "nitrogen": 0}, "nominal_atomic_percent": {"Al": 19.65, "K": 3.85, "O": 61.46, "Si": 15.03}, "method": "One cell of this glass, which learned potentials quenched from the melt and DFT then relaxed. One cell's values scatter about the glass's. Springs kept the hot anions from pairing. So fast a quench leaves more disorder than a real glass has, and the composition may really crystallise or unmix. VASP then calculated the cells in r²SCAN+rVV10 at one k-point, without spin. A cell counts as relaxed if no force is over 0.15 eV/Å. A learned potential proposes how the ions follow a strain or a field, and directions in which it slides are pinned. That can leave one cell's modulus a fifth too high. The moduli are Voigt's averages, an upper bound. Neighbours are counted within 1.32 times the cation's usual distance to its three nearest anions, and their means are over the cations. The mean bond length averages each kind of bond's median. The formation energy is from the elements' crystals and molecules, whose runs had their own cutoff and k-meshes, with no correction. The electrons' responses are plain r²SCAN's. The spectrum is of independent electrons on a finer mesh, with the empty bands raised by HSE06's shift. Tauc's line is fitted where α is 30,000 to 200,000 per cm, and no gap is given where it ends well below the cells' lowest transitions. The index is at 633 nm, from ε∞ in a finite field, with that spectrum's dispersion.", "check_against_measurements": {"summary": "Against measurements on dense films and bulk glasses of oxides and oxynitrides, this method's mean error, and its root-mean-square error in a change, were: density 1% low and 5% (45 cases); Young's modulus 18% low and 21% (29 cases); index 1% high and 3% (34 cases); dielectric constant κ 3% low and 37% (76 cases); Tauc gap 13% low and 23% (31 cases, and 1 with no value). Over amorphous materials of all sorts, they were 1% high and 2% for 50 bond lengths, and 1% high and 13% for 53 coordination numbers. No formation energy or thermal conductivity was compared.", "properties": {"density": {"bar": "met", "least_change_taken_as_resolved": "12%"}, "Young's modulus": {"bar": "missed, with an error in a change of 21% (23% among films), against a bar of 11% and 64% for predicting no change", "least_change_taken_as_resolved": "26%"}, "refractive index": {"bar": "missed, with an error in a change of 4.1% among films, against a bar of 3.5% and 19% for predicting no change", "least_change_taken_as_resolved": "7%"}, "dielectric constant κ": {"bar": "missed, with an error in a change of 37% (45% among films), against a bar of 15% and 90% for predicting no change", "least_change_taken_as_resolved": "45%"}, "Tauc gap": {"bar": "missed, with an error in a change of 23%, against a bar of 9% and 39% for predicting no change", "least_change_taken_as_resolved": "26%"}, "mean bond length": {"bar": "missed, with an error in a change of 2.7% among films, against a bar of 2% and 22% for predicting no change", "least_change_taken_as_resolved": "4%"}, "mean coordination number": {"bar": "missed, with an error in a change of 13% (15% among films), against a bar of 10% and 69% for predicting no change", "least_change_taken_as_resolved": "17%"}}}, "atoms_in_the_cell": {"Al": 20, "K": 4, "O": 62, "Si": 15}, "density_g_per_cm3": 2.619, "youngs_modulus_gpa": 103.768, "mean_coordination": 4.462, "mean_bond_length_angstrom": 1.921, "formation_energy_ev_per_atom": -3.062, "bulk_modulus_gpa": 77.119, "shear_modulus_gpa": 40.67, "failures": [], "structure_from_the_learned_potential": {"cubic_cell_side_angstrom": 11.032, "positions_angstrom": {"Al": [[0.117, 7.778, 0.27], [7.434, 4.892, 3.293], [8.37, 6.082, 0.493], [6.984, 9.105, 0.759], [10.983, 5.41, 5.867], [0.385, 0.806, 8.844], [0.44, 5.245, 10.891], [7.36, 0.969, 10.916], [5.783, 0.35, 8.039], [9.519, 9.211, 6.929], [5.463, 3.469, 7.564], [3.624, 2.235, 6.021], [4.631, 1.703, 3.496], [6.943, 9.7, 5.398], [4.901, 9.042, 2.379], [9.073, 0.814, 5.36], [10.974, 6.655, 2.788], [1.434, 4.484, 3.024], [8.72, 1.229, 8.044], [2.434, 7.234, 9.127]], "K": [[6.667, 7.29, 8.63], [1.054, 10.651, 1.471], [4.298, 5.15, 0.418], [9.722, 2.849, 1.91]], "O": [[3.52, 8.242, 10.007], [7.197, 0.963, 8.967], [3.635, 2.306, 10.573], [1.115, 2.816, 3.3], [1.591, 0.267, 3.935], [5.701, 0.808, 0.391], [1.882, 2.152, 5.764], [7.72, 2.693, 11.027], [9.61, 6.493, 5.936], [3.17, 5.707, 8.68], [4.937, 1.769, 7.248], [1.11, 1.512, 10.252], [0.66, 7.956, 1.898], [10.483, 9.274, 10.748], [9.523, 7.393, 3.444], [5.209, 7.375, 2.734], [2.154, 3.206, 8.582], [6.46, 10.498, 6.76], [10.449, 1.469, 4.63], [8.323, 8.581, 5.68], [3.981, 0.73, 4.869], [8.365, 5.109, 1.915], [7.876, 10.135, 10.671], [8.233, 2.053, 6.326], [6.611, 9.796, 2.443], [10.539, 2.086, 7.952], [1.742, 4.026, 0.024], [4.769, 5.913, 4.882], [9.213, 10.937, 6.836], [0.035, 9.019, 6.238], [3.123, 4.887, 3.001], [1.268, 6.79, 10.363], [10.733, 4.489, 9.381], [4.346, 3.14, 4.533], [5.199, 9.113, 0.584], [3.845, 3.946, 6.884], [6.279, 1.365, 3.302], [0.415, 5.203, 1.77], [3.336, 10.769, 0.103], [6.807, 4.208, 6.669], [7.507, 7.556, 0.502], [7.278, 6.507, 4.336], [8.51, 3.174, 8.672], [9.739, 0.264, 9.363], [10.034, 6.42, 0.127], [0.535, 5.573, 4.203], [1.234, 10.684, 7.918], [8.322, 3.958, 4.477], [9.72, 4.179, 6.716], [5.73, 8.539, 4.956], [7.994, 10.85, 4.307], [1.895, 8.101, 7.768], [3.618, 9.779, 3.232], [1.305, 5.025, 6.855], [3.746, 1.538, 2.039], [8.224, 0.662, 1.616], [5.772, 4.531, 2.938], [5.903, 3.669, 9.214], [4.979, 10.259, 9.11], [2.575, 9.702, 5.795], [8.999, 8.834, 8.56], [7.7, 5.24, 10.14]], "Si": [[2.125, 2.771, 10.151], [1.005, 1.715, 4.475], [4.451, 4.656, 3.856], [9.277, 9.786, 9.837], [8.764, 7.232, 4.813], [4.21, 9.621, 10.349], [4.144, 1.131, 0.532], [1.44, 9.386, 6.956], [8.18, 3.666, 6.04], [2.93, 10.539, 4.478], [7.294, 0.247, 2.828], [10.059, 3.608, 8.282], [7.395, 3.707, 9.833], [5.673, 7.11, 4.249], [2.558, 4.553, 7.747]]}}, "structure_relaxed_by_dft": {"cubic_cell_side_angstrom": 11.017, "positions_angstrom": {"Al": [[0.126, 7.775, 0.274], [7.433, 4.886, 3.286], [8.366, 6.078, 0.492], [6.973, 9.094, 0.759], [10.959, 5.401, 5.863], [0.382, 0.8, 8.83], [0.446, 5.242, 10.885], [7.347, 0.966, 10.892], [5.772, 0.358, 8.025], [9.506, 9.199, 6.915], [5.452, 3.475, 7.549], [3.622, 2.228, 6.012], [4.63, 1.699, 3.493], [6.929, 9.691, 5.388], [4.887, 9.023, 2.372], [9.053, 0.813, 5.355], [10.962, 6.652, 2.793], [1.43, 4.48, 3.021], [8.705, 1.232, 8.032], [2.431, 7.213, 9.113]], "K": [[6.649, 7.29, 8.66], [1.031, 10.655, 1.481], [4.309, 5.155, 0.417], [9.722, 2.843, 1.874]], "O": [[3.518, 8.229, 9.979], [7.185, 0.964, 8.954], [3.637, 2.296, 10.553], [1.12, 2.811, 3.294], [1.579, 0.261, 3.94], [5.695, 0.8, 0.394], [1.88, 2.141, 5.769], [7.71, 2.686, 11.011], [9.588, 6.481, 5.934], [3.171, 5.69, 8.675], [4.925, 1.774, 7.243], [1.104, 1.507, 10.241], [0.661, 7.957, 1.905], [10.477, 9.271, 10.735], [9.508, 7.392, 3.438], [5.205, 7.357, 2.722], [2.161, 3.19, 8.566], [6.452, 10.511, 6.737], [10.427, 1.481, 4.636], [8.308, 8.574, 5.671], [3.975, 0.726, 4.859], [8.363, 5.101, 1.908], [7.861, 10.118, 10.651], [8.218, 2.052, 6.321], [6.596, 9.786, 2.433], [10.531, 2.082, 7.937], [1.747, 4.022, 0.026], [4.751, 5.905, 4.881], [9.206, 10.924, 6.83], [0.033, 8.997, 6.215], [3.117, 4.881, 2.999], [1.274, 6.786, 10.355], [10.717, 4.48, 9.387], [4.342, 3.132, 4.53], [5.19, 9.1, 0.58], [3.837, 3.947, 6.864], [6.279, 1.368, 3.293], [0.421, 5.206, 1.769], [3.324, 10.749, 0.106], [6.798, 4.212, 6.656], [7.499, 7.547, 0.502], [7.264, 6.494, 4.33], [8.502, 3.171, 8.661], [9.721, 0.276, 9.356], [10.026, 6.424, 0.129], [0.53, 5.566, 4.202], [1.228, 10.646, 7.919], [8.326, 3.957, 4.467], [9.707, 4.174, 6.709], [5.721, 8.531, 4.947], [7.986, 10.833, 4.298], [1.891, 8.06, 7.743], [3.6, 9.754, 3.22], [1.287, 5.018, 6.861], [3.737, 1.535, 2.041], [8.226, 0.653, 1.601], [5.771, 4.519, 2.936], [5.891, 3.672, 9.2], [4.969, 10.255, 9.094], [2.578, 9.677, 5.79], [8.993, 8.822, 8.547], [7.695, 5.237, 10.131]], "Si": [[2.126, 2.764, 10.139], [1.0, 1.714, 4.475], [4.446, 4.645, 3.853], [9.266, 9.777, 9.827], [8.746, 7.226, 4.809], [4.205, 9.607, 10.331], [4.139, 1.123, 0.535], [1.439, 9.355, 6.941], [8.173, 3.666, 6.032], [2.924, 10.519, 4.472], [7.294, 0.247, 2.819], [10.054, 3.604, 8.275], [7.385, 3.706, 9.819], [5.658, 7.1, 4.244], [2.555, 4.542, 7.732]]}}, "run_times": ["melt and quench on the learned potential PET-MAD-S 1.6 (with VASP's single points, to correct its pressure), 6 runs (101 to 104 atoms): 5,932 to 6,750 s each on 4 vCPUs (AMD EPYC).", "r²SCAN+rVV10 relaxation in VASP, 6 runs (101 to 104 atoms): 193 to 477 s each on 16 vCPUs (AMD EPYC, Intel Xeon).", "r²SCAN response to a field in VASP, 4 runs (101 to 104 atoms): 708 to 1,180 s each on 16 vCPUs (AMD EPYC, Intel Xeon).", "r²SCAN+rVV10 force constants in VASP, 4 runs (101 to 104 atoms): 674 to 743 s each on 16 vCPUs (AMD EPYC).", "r²SCAN+rVV10 elastic constants in VASP, 6 runs (101 to 104 atoms): 745 to 1,113 s each on 16 vCPUs (AMD EPYC, Intel Xeon).", "HSE06 levels in VASP, 4 runs (101 to 104 atoms): 134 to 167 s each on 16 vCPUs (AMD EPYC, Intel Xeon).", "r²SCAN optical spectrum in VASP, 4 runs (101 to 104 atoms): 365 to 860 s each on 16 vCPUs (AMD EPYC, Intel Xeon).", "r²SCAN response to a field in VASP (again, by damped steps, as the Born charges had missed their sum rule) (101 atoms): 2,609 s on 16 vCPUs (AMD EPYC)."]}